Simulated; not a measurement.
{"formula": "CeCuSn", "space_group": "P6_3mc", "property": "magnetic moments under pressure", "method": {"name": "r²SCAN, from cells of slightly less and more volume with the shape and atoms relaxed, at 0 K", "program": "dft", "known_error": "In our tests of r²SCAN on three strongly magnetic metals, the net moment's fall with pressure was within 12% of the measured one in two of them, but three times too small in YFe₂, and in 29 crystals whose d ln m/d ln V was 1 or more, another meta-GGA found no magnetic order in half, and typically differed by a factor of two in the rest."}, "notes": ["The values leave out spin–orbit coupling.", "The remaining notes are on the crystal's structure and ground state.", "r²SCAN leaves the 4f electron of trivalent Ce at the Fermi level, which can make an insulator a metal. A partly filled 4f shell has several states in r²SCAN, and a calculation can end in one that is up to 0.1 eV per atom above the lowest.", "r²SCAN can give a metal moments that are too large, or that the real one lacks, and can choose the wrong order."], "values": {"log_moment_slope_with_log_volume": 0.11, "hydrostatic_bulk_modulus_GPa": 62.8}, "structure": {"cell": {"a": 4.594, "c": 7.778}, "sites": [["Ce", "2a", 0, 0, 0], ["Cu", "2b", "1/3", "2/3", 0.2006], ["Sn", "2b", "1/3", "2/3", 0.7661]], "relaxed_in": "r²SCAN", "starting_structure": "a calculated one from the Materials Project"}, "ground_state": {"method": "r²SCAN", "program": "dft", "energy_above_hull_meV_per_atom": 0, "magnetic_order": "antiferromagnetic"}, "notes_on_the_results": {"notes": ["With 2% less and more volume (steps of 0.02 in ln V), and the shape and atoms relaxed, in the same magnetic order, the pressure changes by +1.33 and −1.19 GPa, which is a bulk modulus of 62.8 GPa. Each 1% of volume changes a by 0.14% and c by 0.72%.", "The integral of the spin density's size, which is 0.41 μB per atom, changes by −0.22% when squeezed and by +0.22% when stretched, so d ln m/d ln V is 0.11."]}, "run_times": {"this_property": ["r²SCAN relaxation in a fixed cell, 6 runs (12 atoms, 320 k-points, spin-polarised): from 4.0 min (3 steps) to 6.2 min (5 steps) on 16 vCPUs (AMD EPYC), summing to 32 min."]}}